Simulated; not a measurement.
{"formula": "SrMg11Ni", "space_group": "C2/m", "property": "relaxed structure and formation energy", "method": {"name": "r²SCAN", "program": "dft", "known_error": "On alloys and other crystals with few anions or none in our tests, it missed measured formation enthalpies by 0.05 eV per atom and volumes by 1.5% on average. Its competing phases and elements may have used any of our builds. Put on one zero, their energies agreed within 0.13 meV per atom in nine of ten, but about one magnetic run in fifty ended in another state."}, "notes": ["A learned potential took the relaxation's first steps, and DFT finished it. No distortion of lower symmetry was looked for, except any that an order of spins or orbitals brings, so the crystal may be unstable against one.", "The hull is built from a list of measured and predicted phases of these elements, in the same method. Most of those were relaxed by a learned potential and then loosely by DFT, which in a few left the potential's cell as it was.", "In our tests the cohesive energies of 22 transition metals missed by 0.4 eV per atom on average, and a compound carries its elements' errors in proportion.", "The states at the Fermi level are averaged over about 0.1 eV.", "A label such as Mg1 counts that element's sites, in the structure's order.", "Our list of phases has no other structure of this formula, so none was compared."], "values": {"formation_energy_eV_per_atom": -0.023, "energy_above_hull_meV_per_atom": 44, "cohesive_energy_eV_per_atom": 1.97, "band_gap_eV": 0.0, "states_at_fermi_level_per_eV_per_atom": 0.58, "unenhanced_sommerfeld_coefficient_mJ_per_K2_per_mol_of_atoms": 1.37, "density_g_per_cm3": 2.29, "volume_Å3_per_atom": 23.05, "magnetic_order": "none", "dimensions_of_bonding": 3, "is_polar": false, "nearest_neighbours_Å": {"Mg–Ni": 2.77, "Mg–Mg": 2.85, "Sr–Mg": 3.59}, "neighbours": {"Sr": "18 Mg at 3.59 to 3.88 Å and 2 Ni at 3.95 Å", "Mg1": "2 Ni at 2.85 Å, 8 Mg (4 at 2.94 and 4 at 3.02 Å) and 2 Sr at 3.86 Å [icosahedron]", "Mg2": "10 Mg at 2.85 to 3.27 Å and 2 Sr at 3.88 Å [icosahedron]", "Mg3": "1 Ni at 2.77 Å, 9 Mg at 2.94 to 3.39 Å and 2 Sr at 3.59 and 3.69 Å [distorted icosahedron]", "Mg4": "12 Mg at 2.99 to 3.66 Å, 1 Ni at 3.01 Å and 1 Sr at 3.61 Å", "Ni": "10 Mg (4 at 2.77, 2 at 2.85 and 4 at 3.01 Å) and 2 Sr at 3.95 Å [icosahedron]"}, "lowest_mixture_of_other_formulas": [{"formula": "Sr2Mg17", "space_group": "P6_3/mmc", "share_of_atoms": 0.731, "formation_energy_eV_per_atom": -0.053, "structure_is_from": "the Materials Project"}, {"formula": "Mg2Ni", "space_group": "P6_222", "share_of_atoms": 0.231, "formation_energy_eV_per_atom": -0.123, "structure_is_from": "the Materials Project"}, {"formula": "Mg", "share_of_atoms": 0.038}], "energy_above_that_mixture_meV_per_atom": 44}, "structure": {"cell": {"a": 5.709, "b": 14.452, "c": 7.725, "beta": 109.89}, "sites": [["Sr", "2a", 0, 0, 0], ["Mg", "2c", 0, 0, 0.5], ["Mg", "4e", 0.25, 0.25, 0], ["Mg", "8j", 0.0953, 0.3955, 0.2315], ["Mg", "8j", 0.188, 0.1705, 0.3632], ["Ni", "2d", 0, 0.5, 0.5]], "relaxed_in": "r²SCAN", "before_relaxation": {"source": "a calculated one from the Alexandria database", "space_group": "C2/m", "cell": {"a": 5.666, "b": 14.526, "c": 7.778, "beta": 109.17}, "sites": [["Sr", "2a", 0, 0, 0], ["Mg", "2c", 0, 0, 0.5], ["Mg", "4e", 0.25, 0.25, 0], ["Mg", "8j", 0.0955, 0.3956, 0.2314], ["Mg", "8j", 0.1849, 0.1712, 0.363], ["Ni", "2d", 0, 0.5, 0.5]]}}, "notes_on_the_results": {"notes": ["The formation energy is relative to fcc Sr (ferromagnetic in r²SCAN, unlike the real metal; the moments lower that metal by about 8 meV per Sr atom), hcp Mg and ferromagnetic fcc Ni.", "No lower state came from starting with parallel or opposed spins."]}, "run_times": {"relaxation_and_ground_state": ["The learned potential PET-OMat, first guess at the structure, which DFT may not use (13 atoms): 12 s on 4 vCPUs (AMD EPYC).", "r²SCAN single point, 4 runs (13 atoms): from 15 s (120 k-points, light settings) to 23 s (36 k-points, spin-polarised) on 4 vCPUs (AMD EPYC), summing to 81 s.", "r²SCAN single point, 8 runs: from 8 s (13 atoms, 160 k-points, light settings) to 31 s (26 atoms, 72 k-points, spin-polarised, light settings) on 16 vCPUs (AMD EPYC), summing to 2.5 min.", "r²SCAN relaxation, 2 runs (13 atoms, 4 steps): 16 s (160 k-points) and 26 s (375 k-points) on 16 vCPUs (AMD EPYC).", "r²SCAN single point with band energies (13 atoms, 192 k-points, bands at 243 k-points): 19 s on 16 vCPUs (AMD EPYC).", "Together these used 62 vCPU-minutes."]}}